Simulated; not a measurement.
{"material": "amorphous Si₃₇Ge₂₃Te₄₀", "nominal_atomic_percent": {"Ge": 23.0, "Si": 37.0, "Te": 40.0}, "how_its_cells_were_made": "A learned potential (a NEP) cooled 6 melts of about 100 atoms (starting temperature 1200 K) at 0.7 K/ps, under 0.3 GPa, and another, PET-MAD, annealed them. VASP, in r²SCAN+rVV10 without spin, then relaxed each glass's atoms and volume at 0 K. The melts were cooled under a load, which was chosen to bring six trial glasses near their measured densities. So fast a quench leaves more disorder than a real glass has, and the composition may really crystallise or unmix.", "cell": "Number 4 of 6. One cell's values scatter about the glass's.", "atoms_in_the_cell": {"Ge": 23, "Si": 37, "Te": 40}, "structure": {"method": "A learned potential's quench, last relaxed in r²SCAN+rVV10 by our DFT code.", "cubic_cell_side_angstrom": 14.278, "positions_angstrom": {"Ge": [[8.78, 7.96, 13.37], [12.11, 8.91, 4.23], [3.26, 8.5, 7.02], [8.2, 14.13, 6.55], [6.29, 2.87, 9.12], [10.04, 6.29, 12.02], [8.89, 5.34, 9.92], [10.57, 0.56, 14.06], [14.12, 4.31, 8.9], [2.02, 10.35, 13.54], [9.72, 3.53, 2.89], [0.38, 11.43, 12.0], [4.06, 6.89, 1.91], [3.23, 1.72, 11.64], [11.25, 5.46, 6.17], [12.26, 11.01, 12.88], [7.17, 8.61, 9.54], [13.54, 11.09, 1.34], [9.93, 9.77, 4.69], [3.64, 4.62, 5.37], [3.32, 0.99, 8.01], [11.25, 9.8, 10.93], [2.77, 9.32, 9.36]], "Si": [[6.11, 3.85, 3.25], [6.75, 9.1, 5.91], [0.32, 14.1, 0.56], [0.05, 13.8, 12.5], [6.77, 6.58, 13.24], [13.88, 10.47, 3.74], [6.56, 0.75, 10.38], [9.04, 6.31, 6.41], [3.25, 2.64, 1.52], [3.91, 4.61, 2.86], [9.84, 11.16, 6.66], [7.63, 4.66, 0.02], [5.38, 9.98, 4.25], [0.87, 1.31, 11.17], [4.53, 6.95, 13.86], [9.82, 4.35, 13.43], [5.96, 3.85, 5.61], [7.56, 4.63, 7.19], [12.84, 7.2, 5.73], [5.74, 8.52, 2.43], [0.93, 6.36, 8.42], [10.83, 3.41, 5.07], [9.44, 8.52, 1.4], [0.68, 6.9, 4.89], [6.42, 2.67, 13.99], [1.8, 7.66, 2.06], [4.1, 2.96, 13.62], [7.55, 1.22, 12.48], [4.13, 9.21, 13.21], [6.43, 1.92, 1.96], [3.19, 9.94, 5.08], [1.37, 8.96, 3.95], [0.11, 2.55, 7.27], [7.86, 5.07, 2.34], [8.46, 7.94, 4.87], [7.84, 7.4, 2.69], [2.27, 6.33, 6.5]], "Te": [[11.45, 11.1, 8.6], [11.64, 7.43, 2.1], [0.47, 8.4, 0.04], [9.7, 2.45, 11.75], [5.6, 7.33, 7.29], [9.57, 7.63, 8.52], [7.41, 10.96, 7.53], [8.28, 13.37, 13.61], [1.88, 12.12, 1.33], [0.77, 2.17, 1.43], [2.25, 2.3, 5.81], [8.7, 9.95, 11.67], [8.52, 13.81, 9.36], [4.38, 0.55, 2.48], [3.6, 3.32, 9.53], [0.25, 0.47, 8.79], [9.31, 10.87, 2.35], [11.87, 13.56, 11.92], [8.68, 1.07, 2.78], [2.84, 12.42, 5.36], [11.58, 4.4, 8.58], [2.93, 5.14, 13.09], [13.95, 3.52, 11.4], [11.48, 3.77, 0.96], [4.82, 10.06, 10.9], [1.02, 11.24, 9.45], [12.44, 13.66, 1.8], [2.12, 7.1, 10.49], [4.38, 13.76, 11.04], [13.62, 8.25, 7.88], [10.74, 13.32, 5.8], [13.01, 2.12, 5.12], [5.77, 10.28, 0.53], [5.72, 1.53, 6.75], [0.6, 5.52, 2.77], [14.26, 12.1, 5.64], [6.03, 12.35, 4.13], [6.37, 6.1, 10.8], [12.3, 7.41, 11.5], [9.19, 2.54, 6.81]]}}, "density": {"method": "The volume that VASP's r²SCAN+rVV10 gave after the learned potential's quench.", "known_error": "It was about 4% under the measured density in 32 chalcogenide glasses and films.", "g_per_cm3": 4.46}, "thermal_conductivity": {"method": "Calculated by the harmonic theory of Allen and Feldman, in r²SCAN+rVV10 without spin, by our plane-wave PAW DFT code. That relaxed the cell's atoms again at its volume, to 0.003 eV/Å, and found its force constants by perturbation theory, at 300 eV and Γ. They were interpolated to 4×4×4 wavevectors. The long-ranged forces of the Born charges are left out in this cell, where the filled and empty levels at that k-point, which may be a defect's, lie within 0.5 eV, and the levels there are smeared by 0.05 eV. A mode's diffusivity sums its couplings to the others by the heat flux, and we gave that sum's delta function a Gaussian's standard deviation of 0.48 meV, which is four spacings of the lower half of the modes. The modes have Bose–Einstein statistics, and the structure is frozen at every temperature. Anharmonicity, the long free paths of sound waves, any electrons' heat and a film's interfaces are left out.", "known_error": "It usually reads low, and it failed its check on changes. For about 35 chalcogenide glasses and films at room temperature, it gave a median of about 0.75 of the measured value, and 0.6 to 1.15 for eight in ten. Most bulk selenides read about 0.7, as did Ge₂Sb₂Te₅, the best-measured film, while one laboratory's films and two Te-rich glasses mostly read high. It followed the changes among bulk Ge–Ga–Se glasses, but among like tellurides it did worse than assuming none. Other temperatures are unchecked, and many such glasses soften or crystallise below 600 K.", "at_300_k_w_per_m_k": 0.156, "along_x_y_and_z_at_300_k_w_per_m_k": [0.169, 0.133, 0.166], "by_temperature_w_per_m_k": {"100 K": 0.136, "150 K": 0.147, "200 K": 0.152, "250 K": 0.155, "300 K": 0.156, "400 K": 0.158, "500 K": 0.159, "600 K": 0.159}}, "run_times": ["r²SCAN+rVV10 relaxation, perturbation theory and Allen–Feldman sums in our DFT code (100 atoms): 651 s on 16 vCPUs (AMD EPYC)."]}